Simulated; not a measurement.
{"formula": "Sr3MgRh3", "space_group": "Cmcm", "property": "surface energy and work function", "of": {"face": "(0 0 1)", "terminations": ["Sr, with Rh at 0.27 Å beneath it as cut", "SrRh, with Sr at 1.99 Å beneath it as cut"]}, "method": {"name": "r²SCAN on a slab", "program": "dft", "known_error": "In our r²SCAN tests, work functions were 0.2 eV too low on average and up to 0.7 (37 faces of 16 crystals), and five elements' mean surface energies within 21% of measurement; compounds' are untested."}, "notes": ["The surface stress is rough: in our test on one face of a metal, it went from 0.8 to 1.9 N/m with the mesh and the thickness.", "The cut breaks 16.3 Sr–Rh (3.15 to 3.25 Å), 16.3 Sr–Sr (3.70 to 3.97 Å), 4.1 Rh–Rh (2.61 Å) and 4.1 Sr–Mg (3.51 Å) bonds per nm², for the two new faces together.", "The slab's two sides differ, so its energy and stress are their means, and any pair of numbers is in the order of the terminations.", "The slab is bare and stoichiometric. A learned potential (PET-OMat) chose its cut and starting positions, from which r²SCAN relaxed it, with its middle held. A reconstruction may have been missed, and no other thickness was tried."], "structure": {"cell": {"a": 4.423, "b": 11.119, "c": 14.041}, "sites": [["Sr", "4c", 0, 0.0021, 0.25], ["Sr", "8f", 0, 0.2831, 0.1085], ["Mg", "4a", 0, 0, 0], ["Rh", "4c", 0, 0.6892, 0.25], ["Rh", "8f", 0, 0.4293, 0.5895]], "relaxed_in": "r²SCAN", "starting_structure": "a calculated one from the Alexandria database", "slab": {"atoms": 14, "thickness_A": 14.0, "surface_cell": {"a": 4.42, "b": 5.98, "gamma": 68.3}}}, "values": {"mean_surface_energy_J_per_m2": 0.88, "work_function_eV": [2.54, 2.7], "mean_tensile_surface_stress_averaged_over_directions_N_per_m": 0.2, "outer_atoms_move_out_from_slab_middle_A": [{"Sr": 0.03}, {"Sr": 0.16, "Rh": -0.3}]}, "ground_state": {"method": "r²SCAN", "program": "dft", "energy_above_hull_meV_per_atom": 0, "magnetic_order": "none"}, "notes_on_the_results": {"notes": ["Another cut of this face gives 1.0 J/m²."]}, "run_times": {"this_property": ["The learned potential PET-OMat, first guess at the structure, which DFT may not use (14 atoms): 12 s on 4 vCPUs (AMD EPYC).", "The learned potential PET-OMat, screening and relaxations of candidate slabs, 3 runs (at most 112 atoms): from 37 s (1 face) to 9.1 min (14 faces) on 16 vCPUs, summing to 10 min.", "r²SCAN relaxation in a fixed cell, 4 runs (cell with vacuum): from 43 s (28 atoms, 27 k-points, 5 steps) to 2.7 min (70 atoms, 12 k-points, 8 steps) on 16 vCPUs (Intel Xeon), summing to 5.3 min.", "r²SCAN single point, 8 runs: from 34 s (14 atoms, 845 k-points) to 2.8 min (70 atoms, 20 k-points, cell with vacuum) on 16 vCPUs (Intel Xeon), summing to 9.3 min.", "Together these used 6.7 vCPU-hours.", "These runs were for 4 cuts of its faces together."]}}